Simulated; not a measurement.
{"formula": "ScPd3Pt", "space_group": "C2/m", "property": "orbital make-up of the electronic states", "method": {"name": "r²SCAN, with Löwdin's projections of the states", "program": "our DFT code", "known_error": "In our tests on 61 crystals, our DFT code and VASP agreed within 0.05 eV on a centre and 1 point on a share nine times in ten, but another choice of orbitals often changes a share by 10 to 60% of itself, and typically moves a centre by 0.1 eV, or by 0.3 for an early metal's d and 0.7 for a metal's p."}, "notes": ["Our DFT code projects the states on free atoms' orbitals, made orthogonal by Löwdin's method, and our own script averages over energy, so counts and shares are approximate.", "A shell's centre is the mean energy of the middle 80% of its filled states, over all its element's atoms, and its marks are the means around their 10% and 90% points. Its count includes its share of the bonds, so a formally empty shell has one too.", "Energies are from the Fermi level, and states are counted down to −12 eV, or −17 for Sc 3d. A shell may have gaps between its marks, so its centre is a mean and needn't be a level. Weight in a distant band can pull a mark far out, and the centre too.", "Densities of states are of both spins, and are converged to about 5%, except beside narrow peaks and in dips. Those at the Fermi level are averaged over about 0.1 eV, so beside a steep edge they take in its tail.", "The rest of the states lies in shells that aren't named, such as most elements' outer s, or in no orbital, as between the atoms. Most metals' empty p shells aren't projected on, so their neighbours' counts and shares take in part of that weight.", "The d shell of Sc is wide enough to take in part of the neighbours' states, so its weight in the filled states and at the Fermi level can be too high.", "These states are calculated without spin–orbit coupling, which would split Pt 5d."], "values": {"filled_shells": {"Sc 3d": {"electrons_per_atom": 1.7, "centre_eV": -2.8, "lower_mark_eV": -5.0, "upper_mark_eV": -0.7}, "Pd 4d": {"electrons_per_atom": 9.3, "centre_eV": -2.72, "lower_mark_eV": -4.6, "upper_mark_eV": -0.9}, "Pt 5d": {"electrons_per_atom": 9.0, "centre_eV": -3.16, "lower_mark_eV": -5.0, "upper_mark_eV": -0.9}}, "states_at_the_fermi_level_per_eV_per_atom": 0.55, "mean_states_per_eV_per_atom_in_ranges_from_the_fermi_level": {"−1.5 to 0 eV": 1.22, "−0.3 to 0 eV": 0.68, "0 to 0.3 eV": 0.52, "0 to 1.5 eV": 0.38}, "shares_at_the_fermi_level_percent": {"Pd 4d": 44, "Pt 5d": 21, "Sc 3d": 12, "the rest": 23}, "states_at_the_fermi_level_per_eV_per_atom_of_its_element": {"Sc 3d": 0.34, "Pd 4d": 0.4, "Pt 5d": 0.59}}, "structure": {"cell": {"a": 14.488, "b": 3.964, "c": 5.612, "beta": 101.58}, "sites": [["Sc", "4i", 0.1121, 0, 0.056], ["Pd", "4i", 0.1, 0, 0.5503], ["Pd", "4i", 0.3018, 0, 0.6513], ["Pd", "4i", 0.4991, 0, 0.7495], ["Pt", "4i", 0.3044, 0, 0.157]], "relaxed_in": "r²SCAN", "starting_structure": "a calculated one from the Alexandria database"}, "ground_state": {"method": "r²SCAN", "program": "our DFT code", "energy_above_hull_meV_per_atom": 95, "magnetic_order": "none"}, "notes_on_the_results": {"notes": ["Within 1.5 eV of the Fermi level the density of states, per eV and atom and averaged over about 0.1 eV, is highest (1.84) at −1.30 eV. Within 1.5 eV of the Fermi level it is lowest (0.30) at +0.80 eV."]}, "run_times": {"this_property": ["Our DFT code, r²SCAN single point with density of states (10 atoms, 567 k-points, 3,468-point k-mesh for the density of states): 51 s on 16 vCPUs (AMD EPYC)."]}}